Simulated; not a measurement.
{"title": "Selective deposition: binding and first reactions of H₂ [hydrogen] on Ru(0001), with a full layer of H in fcc hollows", "notation": "A star marks what is bound to the surface.", "series": [{"series": "Selective deposition: H₂ [hydrogen] on each surface", "what_changes": "the surface"}, {"series": "Selective deposition: each co-reactant on Ru(0001), with a full layer of H in fcc hollows", "what_changes": "the co-reactant"}], "method": {"slab": "The slab was cut from the bulk crystal, with 4 atomic layers. The lowest 2 are held at the bulk's places. For this record DFT relaxed all but the 32 held atoms of the slab's 80 (Ru₆₄H₁₆), in a periodic cell of 10.79 by 10.79 Å at 120° (1.01 nm²) that is 22.5 Å high.", "dft": "Plane-wave PAW DFT, with a cutoff of 510 eV (around which the plane waves fade out), a 3×3 mesh of k-points shifted from Γ by 0.5 and 0.5 of a step, Gaussian smearing of 0.2 eV and a dipole correction. Each gas is one molecule in a box, at the same cutoff. Structures were converged on r²SCAN+rVV10's own forces, to 0.03 eV/Å unless a doubt says otherwise, by our optimiser, in which a learned potential only chooses the next point. Each energy is then a single point with a search for lower electronic states, magnetic ones included. The values in optB88-vdW, rev-vdW-DF2 and RPBE are such single points on r²SCAN+rVV10's structures, and not those methods' own minima or saddles. RPBE has no dispersion term, so can put a state that dispersion binds, as it does a large adsorbed molecule, far too high.", "search_for_poses": "Poses of the whole molecule were proposed by the learned potential PET-MAD-S 1.6.0 and another learned potential, from 208 starts and by brief heating. DFT relaxed 5 of the lowest. The bound state is the lowest that stayed whole, of those and of the reactions' own starts, and a lower one may exist.", "search_for_reactions": "The sorts of reaction were chosen by rule, from the molecule's groups and the face's sites. Each was searched with the potential PET-MAD (PET-MAD-S 1.6, learned from r²SCAN without spin), with D3(BJ) added, from many docked starts at a few sites of each kind and from the lowest poses, by climbing from half-made bonds and by driving them. DFT followed the likeliest paths of the likeliest sorts, going by their tops and by how firmly their products are held. A product is its own path's, and a lower one may lie at another site. A saddle has a negative curvature in DFT, and was followed down on both sides. No barrier was searched for between the gas, the bound state and a path's own start. A lower path, or another reaction altogether, may exist.", "warnings": "The optimiser's points go through the program's interface for dynamics, which can warn of a trajectory's energy whenever the search jumps to an unrelated structure. A real change of electronic state at a given structure shows against its single point, and is then listed as a doubt.", "states": "All of these are r²SCAN+rVV10's, unless a key names another method. An atom's number is its place in the cell, and a bonded neighbour is any atom within about 1.3 times the sum of the covalent radii, which at a saddle can be a mere contact. Energies count from the surface before the step, with any arriving gas far away. An imaginary wavenumber is from DFT's curvature along a direction that the optimiser's model gave, so its size is a lower limit. Where a molecule has no bound empty level, its LUMO is a state of its box. A d band's centre is taken from 10 eV below the Fermi level to 5 eV above. The dipole is the whole cell's, and is positive where its positive end is on top. Lists of vibrations hold the other atoms still, and so can give a smaller imaginary one. Positions are those of the molecule and the atoms that hold it, with the vacuum along +z."}, "known_errors": ["This method's transition states missed our check against measurements: r²SCAN+rVV10 put 18 of 19, mostly of small molecules on silicon and metals, lower against the gas than experiments do, and was off by 0.38 eV on average (76% of their mean size, or 3.7 decades in a rate at 250 °C), and rev-vdW-DF2 by 0.30 eV (59%). A second check judged r²SCAN+rVV10's mean errors by pass marks that we fixed beforehand. Its measurements are mostly of small molecules, and its desorptions mostly of weakly bound ones, near 200 K. The 55 free-energy barriers to desorption from metals were 22% off, mostly too high, which passes, but is no better than guessing one value for all (rev-vdW-DF2 was 30% off, mostly too low, and misses). Without Au and Ag r²SCAN+rVV10's error is 32%, which would miss. The 31 on bare oxides and graphite were 18% off, which passes (rev-vdW-DF2 was 29% off, and misses). The 20 prefactors of desorption were 1.5 decades off, mostly too high, which only just passes, but is no better than guessing one value for all. The 16 free-energy barriers to a first reaction on metals were 26% off, mostly too low, which misses (rev-vdW-DF2 was 26% off, mostly too low, and misses). The 14 free-energy barriers to a layer's decomposition on metals were 51% off, mostly too high, which misses, and is no better than guessing one value for all (rev-vdW-DF2 was 50% off, and misses). The worst was four times too high, in a perfect layer that left its fragments no free site, and 3 more layers gave no value. The 10 chances that a precursor reacts at a collision were 4.2 decades off, too high in 8, which misses, and is no better than guessing one value for all (rev-vdW-DF2 was 4.0 decades off, too high in 8, and misses). About half of those references are our estimates from the dose that saturates a face, whereas the calculation is for its best site. The 12 chances that H₂ or CH₄ reacts at a collision with a metal were 1.6 decades off, too high in 12, which passes (rev-vdW-DF2 was 1.0 decades off, too high in 10, and passes). The 43 full layers' densities were 27% off, which misses. On metals the outcome was right for 42 of 43 molecules that react on heating, and 18 of 27 that leave whole, which misses. Another 5 of its slowest cases hadn't ended. No rate was checked for a precursor of Mo, Ru or Hf, on a native oxide, or for any precursor on a layer.", "In r²SCAN+rVV10, 39 bound states moved by 0.02 eV on average (1% of the binding), and by 0.2 eV at most. The tops of 34 fastest reactions moved by 0.11 eV (11% of the barrier): four were lower by 0.1 to 0.5 eV, and three were higher, the worst by 0.8 and 1.2 eV. Once a slower reaction's top fell by 0.5 eV, which made it the fastest. Both searches share their potentials and their rules for sites, so they can miss the same path.", "Outside the rates, energies are electronic ones, extrapolated to no smearing, with no zero-point, thermal or entropy terms and no spin–orbit coupling. They hold for this slab and coverage, and the slab's size wasn't varied for this case.", "The face is one ideal slab, without steps, defects or impurities other than any that its description names, and it carries one such molecule in each cell.", "These are calculated steps on ideal slabs, and no forecast of whether or where a film grows, even where the methods agree. A rule that we built on such steps called 22 of 50 published cases of selective deposition rightly (44%), where always saying “no selectivity” gets 25."], "binding": {"value": {"quantity": "adsorption energy, which is negative where it binds. With its sign turned it's the barrier to desorption, if none lies in the way of adsorption", "eV": {"r²SCAN+rVV10": -0.04, "optB88-vdW": -0.06, "rev-vdW-DF2": -0.04, "RPBE": 0.02}, "agreement": "The slab's 3 methods with dispersion agree on the sign, and span 0.02 eV, about a value near zero."}, "relaxed_poses_above_the_lowest_in_r²SCAN+rVV10_eV": "0.00, 0.00, 0.00, 0.00, 0.03. These are the relaxations' own energies, before any search for a lower magnetic state.", "held_by": "no bond or hydrogen bond, going by distances", "shortest_distances_Å": {"its H to the face's Ru": 3.38}, "states": {"the surface alone": {"bonded_neighbours_Å": {"Ru49": "H72 1.87, H68 1.87, H69 1.87, 9 Ru at 2.62 to 2.70", "H69": "Ru50 1.87, Ru54 1.87, Ru49 1.87"}, "bader_charges_e": {"Ru49": 0.21, "H69": -0.25}, "work_function_eV": 5.07, "d_band_centres_from_the_fermi_level_eV": {"Ru49": -1.93}, "dipole_e_Å": 0.05}, "the free molecule": {"bonded_neighbours_Å": {"H81": "H82 0.74"}, "bader_charges_e": {"H81": 0.0}, "homo_lumo_gap_eV": {"r²SCAN+rVV10": 10.91}}, "the bound molecule": {"bonded_neighbours_Å": {"Ru49": "H72 1.87, H68 1.87, H69 1.87, 9 Ru at 2.62 to 2.70", "H69": "Ru50 1.87, Ru54 1.87, Ru49 1.87", "H81": "H82 0.74"}, "bader_charges_e": {"Ru49": 0.21, "H69": -0.25, "H81": -0.01, "sum over the atoms from the gas": -0.01}, "work_function_eV": 5.07, "dipole_e_Å": 0.05}}, "vibrations": {"method": "r²SCAN+rVV10, harmonic, with imaginary wavenumbers written as negative", "moving_atoms": "H2", "zero_point_energy_less_the_reactants_eV": 0.02, "wavenumbers_per_cm": [4394, 131, 105, 104, 45, 42]}, "positions_Å": "Ru49 1.35 0.78 12.34; Ru50 0.00 3.12 12.34; Ru54 2.69 3.12 12.34; H69 1.35 2.34 13.38; H81 1.33 0.79 15.72; H82 1.31 0.81 16.47"}, "reactions": [{"sort": "scission of its H–H bond", "equation": "H₂ → H* + H*", "reacting_bonds": {"where_the_path's_search_began": "with the molecule's H brought to a RuH₃ bonded to nine Ru, and its H to a RuH₃ bonded to nine Ru", "bonds_to_break": ["H82–H81"], "pairs_that_the_search_drew_together": ["H81–Ru52", "H82–Ru49"]}, "outcome": "One saddle was found on the path. DFT relaxed another start to a lower form of the product than the path's end, and that gives the reaction energy. No way to it was joined.", "values": [{"quantity": "barrier, from the bound molecule to the highest saddle", "eV": {"r²SCAN+rVV10": 0.73, "optB88-vdW": 1.01, "rev-vdW-DF2": 0.85, "RPBE": 1.05}, "agreement": "The slab's 3 methods with dispersion span 0.28 eV, or 38% of r²SCAN+rVV10's value."}, {"quantity": "energy of the highest saddle, from the reactants apart", "eV": {"r²SCAN+rVV10": 0.69, "optB88-vdW": 0.95, "rev-vdW-DF2": 0.8, "RPBE": 1.07}, "agreement": "The slab's 3 methods with dispersion agree on the sign, and span 0.26 eV, or 38% of r²SCAN+rVV10's value. RPBE, without dispersion, has the same sign as r²SCAN+rVV10."}, {"quantity": "reaction energy with all the products on the surface, from the reactants apart", "eV": {"r²SCAN+rVV10": 0.49, "optB88-vdW": 0.72, "rev-vdW-DF2": 0.61, "RPBE": 0.86}, "agreement": "The slab's 3 methods with dispersion agree on the sign, and span 0.23 eV, or 47% of r²SCAN+rVV10's value. RPBE, without dispersion, has the same sign as r²SCAN+rVV10."}], "states": [{"state": "the path's start", "is": "a minimum", "energy_eV": -0.04, "lengths_Å": {"H82–H81": 0.74, "H81–Ru52": 3.8, "H82–Ru49": 4.43}, "bonded_neighbours_Å": {"Ru49": "H72 1.87, H68 1.87, H69 1.87, 9 Ru at 2.62 to 2.70", "Ru52": "H72 1.87, H71 1.87, H67 1.87, 9 Ru at 2.62 to 2.70", "H81": "H82 0.74", "H82": "H81 0.74"}, "bader_charges_e": {"Ru49": 0.21, "Ru52": 0.21, "H81": 0.0, "H82": 0.0, "sum over the atoms from the gas": 0.0}, "work_function_eV": 5.07, "dipole_e_Å": 0.05}, {"state": "the saddle", "is": "a saddle", "energy_eV": 0.69, "lengths_Å": {"H82–H81": 1.41, "H81–Ru52": 1.6, "H82–Ru49": 1.89}, "imaginary_wavenumber_per_cm": 206, "bonded_neighbours_Å": {"Ru49": "H72 1.77, H68 1.85, H69 1.87, H82 1.89, 9 Ru at 2.65 to 2.74", "Ru52": "H81 1.60, H82 1.71, H71 1.81, H67 1.81, 9 Ru at 2.72 to 2.74", "H81": "Ru52 1.60", "H82": "Ru52 1.71, Ru49 1.89"}, "bader_charges_e": {"Ru49": 0.2, "Ru52": 0.2, "H81": -0.05, "H82": -0.09, "sum over the atoms from the gas": -0.14}, "work_function_eV": 4.93, "dipole_e_Å": 0.12, "other_bonds_since_the_reactants": "Ru54–H72 formed, and Ru52–H72 parted"}, {"state": "the path's end", "is": "a minimum", "energy_eV": 0.68, "lengths_Å": {"H82–H81": 1.53, "H81–Ru52": 1.6, "H82–Ru49": 1.97}, "bonded_neighbours_Å": {"Ru49": "H72 1.81, H68 1.86, H69 1.91, H82 1.97, 9 Ru at 2.62 to 2.75", "Ru52": "H81 1.60, H82 1.71, H67 1.81, H71 1.81, 9 Ru at 2.71 to 2.73", "H81": "Ru52 1.60", "H82": "Ru52 1.71, Ru49 1.97, Ru53 1.98"}, "bader_charges_e": {"Ru49": 0.21, "Ru52": 0.21, "H81": -0.05, "H82": -0.12, "sum over the atoms from the gas": -0.17}, "work_function_eV": 4.94, "dipole_e_Å": 0.12, "other_bonds_since_the_reactants": "Ru52–H82, Ru53–H82 and Ru54–H72 formed, and Ru52–H72 parted"}, {"state": "the products together on the surface", "bonded_neighbours_Å": {"Ru49": "H69 1.86, H68 1.87, H72 1.88, 9 Ru at 2.60 to 2.72", "Ru52": "H81 1.59, H71 1.80, H67 1.80, H72 1.80, 9 Ru at 2.70 to 2.74", "H81": "Ru52 1.59", "H82": "Ru58 1.59"}, "bader_charges_e": {"Ru49": 0.2, "Ru52": 0.24, "H81": -0.06, "H82": -0.06}, "work_function_eV": 4.97, "dipole_e_Å": 0.11}], "vibrations_at_its_top": {"method": "r²SCAN+rVV10, harmonic, with imaginary wavenumbers written as negative", "moving_atoms": "H3", "zero_point_energy_less_the_reactants_eV": 0.03, "wavenumbers_per_cm": [2000, 1476, 1173, 927, 762, 611, 552, 413, -134]}, "positions_Å": {"the saddle": "Ru49 1.33 0.79 12.39; Ru52 2.70 -1.56 12.47; H81 2.76 -1.51 14.07; H82 2.45 -0.24 13.52", "the products together on the surface": "Ru49 1.34 0.80 12.34; Ru52 2.69 -1.56 12.48; Ru58 5.39 3.12 12.48; H81 2.70 -1.56 14.07; H82 5.39 3.12 14.07"}}], "rates": {"about": "Rates are by transition-state theory, from each named method's energies on r²SCAN+rVV10's structures, with a value for each temperature. The spread is the range of the methods' logarithms. rev-vdW-DF2 and optB88-vdW are close kin, so their agreement shows little. Gases are ideal, with their translation, rigid rotation, symmetry number and spin. Calculated vibrations are r²SCAN+rVV10's harmonic ones, of the whole molecule and of the surface's light atoms that it engages. A small imaginary one counts as real, and any under 50 cm⁻¹ is raised to that. Every site is taken to cover 0.2 nm², to match the calculated one, to ignore its neighbours and to trap each molecule that strikes it while it's empty. Desorption follows from that by detailed balance. “At once” marks a constant over kT/h, about 10¹³ s⁻¹, where this theory fails and no spread is given. A reaction's rate is how fast an unreacted site is converted for good, if that were its only reaction. A product can fall back until its by-product leaves, or until a further step uses it up, which is assumed to take a second. Only the time that a site spends unreacted is counted, so a rate can exceed that step's. An H atom that splits off an arriving molecule on a metal is assumed not to return. The rate includes the wait for a molecule, so it can't exceed the collisions, and methods that all reach that limit may still differ on the barrier. Tunnelling, other conformers and a weakly bound molecule's free gliding are left out, so the spread isn't the whole error. These are single steps on an ideal face, and not rates of growth.", "celsius": [150, 250, 350, 450], "gas_pressure_Pa": 10, "log10_collisions_with_a_site_per_second": [5.3, 5.2, 5.2, 5.1], "the_whole_molecule": {"vibrations": "calculated", "entropy_of_adsorption_J_per_mol_K_at_250_C_and_1_bar": -43, "desorption": {"log10_prefactor_per_second_at_250_C": 11.2, "log10_rate_constant_per_second": {"r²SCAN+rVV10": [11.7, 11.7, 11.6, 11.5], "rev-vdW-DF2": [11.7, 11.7, 11.6, 11.5], "optB88-vdW": [11.6, 11.5, 11.5, 11.4], "spread": [0.1, 0.2, 0.1, 0.1]}}, "log10_share_of_sites_taken_if_it_did_not_react": {"r²SCAN+rVV10": [-6.5, -6.5, -6.4, -6.4], "rev-vdW-DF2": [-6.5, -6.4, -6.4, -6.4], "optB88-vdW": [-6.3, -6.3, -6.3, -6.3], "spread": [0.2, 0.2, 0.1, 0.1]}}, "reactions": [{"equation": "H₂ → H* + H*", "note": "By r²SCAN+rVV10 at 150 °C its H could return within a second, so its rate holds only if that H is carried off.", "vibrations": "calculated", "over_its_transition_state_from_the_bound_molecule": {"log10_prefactor_per_second_at_250_C": 9.1, "arrhenius_activation_energy_eV_at_250_C": {"r²SCAN+rVV10": 0.65, "rev-vdW-DF2": 0.77, "optB88-vdW": 0.93}, "log10_rate_constant_per_second": {"r²SCAN+rVV10": [1.3, 2.8, 3.8, 4.5], "rev-vdW-DF2": [-0.1, 1.7, 2.8, 3.7], "optB88-vdW": [-2.0, 0.1, 1.5, 2.6], "spread": [3.3, 2.7, 2.3, 1.9]}}, "log10_reverse_rate_constant_per_second": {"r²SCAN+rVV10": [11.6, 11.9, 12.2, 12.3], "rev-vdW-DF2": [11.6, 12.0, 12.2, 12.4], "optB88-vdW": [11.1, 11.6, 11.8, 12.1], "spread": [0.5, 0.4, 0.4, 0.3]}, "log10_chance_that_a_colliding_molecule_reacts_before_it_leaves": {"r²SCAN+rVV10": [-10.5, -8.9, -7.8, -7.1], "rev-vdW-DF2": [-11.9, -10.0, -8.8, -7.9], "optB88-vdW": [-13.6, -11.4, -10.0, -8.9], "spread": [3.1, 2.5, 2.2, 1.8]}, "log10_rate_per_site_per_second": {"r²SCAN+rVV10": [-5.2, -3.7, -2.7, -1.9], "rev-vdW-DF2": [-6.6, -4.8, -3.6, -2.7], "optB88-vdW": [-8.4, -6.2, -4.8, -3.7], "spread": [3.2, 2.5, 2.1, 1.8]}}]}, "run_times": ["placing of the adsorbate's starts, by geometry alone: 2 s on 4 vCPUs (AMD EPYC).", "relaxations with a learned potential, and not DFT, 2 runs (82 atoms): 1 to 11 s each on one shared H100.", "anneals by molecular dynamics, and relaxations with a learned potential, and not DFT, 2 runs (82 atoms): 46 to 61 s each on one shared H100.", "search for poses with the learned potential PET-MAD-S 1.6.0 and D3 (82 atoms): 475 s on 16 vCPUs (AMD EPYC).", "r²SCAN+rVV10 relaxation, with the learned potential PET-MAD choosing the steps, 9 runs (80 to 82 atoms): 87 to 475 s each on 16 vCPUs (AMD EPYC, Intel Xeon).", "r²SCAN+rVV10 single point, with a search for lower electronic states, 8 runs (80 to 82 atoms): 408 to 630 s each on 16 vCPUs (AMD EPYC).", "r²SCAN+rVV10 relaxation of a molecule in the DFT code, with the learned potential PET-MAD choosing the steps (2 atoms): 15 s on 8 vCPUs (AMD EPYC).", "r²SCAN+rVV10 single point of a molecule in the DFT code, with a search for lower electronic states (2 atoms): 15 s on 8 vCPUs (AMD EPYC).", "search for the step's paths with the learned potential PET-MAD and D3(BJ) (82 atoms): 1,231 s on 16 vCPUs (AMD EPYC).", "r²SCAN+rVV10 search for saddles and their ends in the DFT code, with the learned potential PET-MAD choosing the steps (82 atoms): 1,222 s on 32 vCPUs (Intel Xeon).", "rev-vdW-DF2 single point of a molecule in the DFT code, with a search for lower electronic states (2 atoms): 9 s on 8 vCPUs (AMD EPYC).", "optB88-vdW single point of a molecule in the DFT code, with a search for lower electronic states (2 atoms): 10 s on 8 vCPUs (AMD EPYC).", "RPBE single point of a molecule in the DFT code, with a search for lower electronic states (2 atoms): 5 s on 8 vCPUs (AMD EPYC).", "rev-vdW-DF2 single point, with a search for lower electronic states, 3 runs (80 to 82 atoms): 206 to 756 s each on 16 vCPUs (AMD EPYC, Intel Xeon).", "optB88-vdW single point, with a search for lower electronic states, 3 runs (80 to 82 atoms): 300 to 774 s each on 16 vCPUs (Intel Xeon).", "RPBE single point, with a search for lower electronic states, 3 runs (80 to 82 atoms): 271 to 785 s each on 16 vCPUs (Intel Xeon).", "rev-vdW-DF2 single points on 3 structures in the DFT code, with a search for lower electronic states (82 atoms): 670 s on 16 vCPUs (AMD EPYC).", "optB88-vdW single points on 3 structures in the DFT code, with a search for lower electronic states (82 atoms): 1,399 s on 16 vCPUs (AMD EPYC).", "RPBE single points on 3 structures in the DFT code, with a search for lower electronic states (82 atoms): 581 s on 16 vCPUs (AMD EPYC).", "r²SCAN+rVV10 force constants by finite differences in the DFT code, 5 runs (80 to 82 atoms): 188 to 1,806 s each on 16 vCPUs (AMD EPYC, Intel Xeon).", "r²SCAN+rVV10 force constants by finite differences in the DFT code (2 atoms): 29 s on 8 vCPUs (AMD EPYC)."]}